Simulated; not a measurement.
{"molecule": "InH2(NHtBu)", "what": "The cross section and rate for the ionisation of (tert-butylamido)dihydridoindium by electrons, with its polarisability, in the gas", "formula": "C4H12InN", "ligands": {"NHtBu": "tert-butylamido"}, "about": "Each species is calculated as one molecule in vacuum, in its lowest form found. Molecules are chosen to fill series, and some have never been made.", "series": ["The ions of MH2(NHtBu), in the gas", "The ions of In(NHtBu)X2, in the gas", "The ions of InH2X, in the gas"], "method": {"structure": "The lowest form found of the neutral, a singlet, from starts that the learned potential OrbMol-v2 proposed. It was relaxed in ωB97X-D3(BJ), in PySCF.", "cross_section": "The binary-encounter-Bethe (BEB) model of Kim and Rudd (Phys. Rev. A 50, 3954), a formula with no fitted constant, on the binding and kinetic energies of Hartree–Fock orbitals from PySCF 2.15.1. Those are in def2-TZVP. The level with the largest share (99%) of the orbital that ωB97X-D3(BJ)'s ion lacks is moved to ωB97M-V's vertical ionisation energy, as is any that lies above that, and the others keep Hartree–Fock's energies, which are often too deep. The rates depend strongly on those levels, so they're rougher than the peak. It's the total over all the ions that a collision gives, but leaves out excitation followed by autoionisation. Orbitals of like energies are listed together. Atoms beyond Ne have that basis uncontracted, and SBKJC core potentials, after Huo and Kim (Chem. Phys. Lett. 319, 576). Ionisation from those cores is left out.", "on_G₀W₀'s_levels": "The same sum, on ωB97X-D3(BJ)'s orbitals in that basis, with their binding energies from PySCF's G₀W₀ (density-fitted, by analytic continuation), and with no level moved. Each estimates a band of the photoelectron spectrum, without spin–orbit coupling, though beyond about 20 eV a real band often breaks up into satellites. Levels that DFT puts deeper than 40 eV only keep DFT's energies, and are marked so. A level's make-up is Löwdin's, in the free atoms' orbitals.", "dipole_and_polarisability": "ωB97M-V without its VV10 term, in PySCF, with all electrons in x2c-TZVPPall and diffuse functions. The polarisability is the electronic part alone, from the dipole in small static fields."}, "checks_against_measurements": ["On 13 measured peak cross sections of main-group molecules (etchants, CO2 and halides of Si, Ga, Ge and Sn), BEB on Hartree–Fock's levels is off by a mean of 1.54 Å² (20.6%), and it misses the limits that were set beforehand (20% in values, 50% in their differences, and 85% of those with the right sign). Its mean signed error is -9.8%, and its largest is 3.71 Å². Its differences between related molecules are 38% off, and 10 of the 11 that are clearly not zero have the right sign. On those 13, BEB on G₀W₀'s levels is off by 22.7%, and misses the limits too. On 7 more (alcohols, oxides of nitrogen and C2H2), which are too few to judge, the two are off by 12.5% and 20.6%, or 16.1% and 19.5% with a rough value for SiMe4.", "The rates, and the cross sections away from the peak, aren't checked.", "On 240 measured photoelectron bands up to 20 eV, of 50 small closed-shell molecules with no metal (matched in order), G₀W₀ is off by a mean of 0.24 eV (1.6%) and at most 1.0 eV, which passes the limit of 3% that was set beforehand. On 58 measured first bands of closed shells, many with heavy atoms, G₀W₀ is off by a mean of 0.15 eV (1.3%) and at most 0.5 eV, which passes the limit of 3% that was set beforehand. Radicals' aren't checked.", "On 16 measured polarisabilities (of hydrides, halides, three metallocenes and OsO4), ωB97M-V is off by a mean of 0.31 Å³ (3.6%), which passes the limit of 6% that was set beforehand, as do its trends. It had no case like this one, so this counts as unchecked."], "vertical_ionisation_energy_eV": {"ωB97M-V": 8.21, "PBE0-D3(BJ)": 8.05, "r²SCAN-D4": 8.04, "B2GP-PLYP-D3(BJ)": 8.22, "CCSD(T)": 8.31}, "Hartree–Fock_orbitals_[binding_eV,kinetic_eV,electrons]": [[9.4, 41.7, 2, "moved to the ionisation energy"], [11.0, 19.6, 2], [11.5, 37.5, 2], [12.8, 33.2, 4], [13.8, 28.3, 2], [13.9, 33.7, 2], [14.2, 25.0, 2], [14.6, 26.8, 2], [15.4, 25.3, 2], [16.4, 27.3, 4], [17.2, 29.2, 2], [20.1, 37.7, 2], [25.2, 35.0, 4], [26.6, 77.5, 2], [27.7, 121.1, 8], [28.3, 82.3, 2], [31.7, 45.2, 2], [97.1, 89.6, 6], [144.3, 59.7, 2], [305.3, 435.9, 8], [422.2, 601.9, 2]], "BEB_cross_section_Å²": {"10 eV": 0.324, "12 eV": 0.853, "15 eV": 2.47, "20 eV": 6.33, "30 eV": 11.9, "50 eV": 16.7, "70 eV": 17.8, "100 eV": 17.4, "200 eV": 14.0, "500 eV": 8.34, "1000 eV": 5.11}, "its_peak": {"eV": 76, "Å²": 17.8}, "BEB_rate_coefficient_for_Maxwellian_electrons_m³_per_s": {"kT = 2 eV": {"value": 5.2e-16, "with_the_methods'_highest_and_lowest_ionisation_energies": [5e-16, 5.6e-16]}, "kT = 3 eV": {"value": 3.8e-15, "with_the_methods'_highest_and_lowest_ionisation_energies": [3.7e-15, 3.9e-15]}, "kT = 5 eV": {"value": 2.3e-14, "with_the_methods'_highest_and_lowest_ionisation_energies": [2.3e-14, 2.4e-14]}, "kT = 10 eV": {"value": 1.2e-13, "with_the_methods'_highest_and_lowest_ionisation_energies": [1.2e-13, 1.2e-13]}}, "on_G₀W₀'s_levels": {"G₀W₀_levels_[binding_eV,kinetic_eV,electrons,make-up]": [[8.4, 42.4, 2, "75% N 2p"], [10.6, 20.8, 2, "66% H 1s, 26% In 5p"], [10.7, 39.6, 2, "32% N 2p, 27% C 2p"], [12.0, 34.1, 4, "61% C 2p, 27% H 1s"], [13.0, 34.8, 2, "44% C 2p, 33% H 1s"], [13.1, 29.0, 2, "56% C 2p, 42% H 1s"], [13.7, 27.0, 4, "50% C 2p, 36% H 1s"], [14.5, 24.9, 2, "41% C 2p, 32% H 1s"], [15.3, 27.8, 4, "55% C 2p, 23% H 1s"], [15.9, 29.8, 2, "46% C 2p, 23% H 1s"], [18.2, 38.9, 2, "27% H 1s, 25% C 2p"], [22.3, 36.2, 4, "47% C 2s, 32% H 1s"], [23.2, 86.3, 2, "52% In 4d"], [24.2, 119.4, 8, "98% In 4d"], [24.5, 72.3, 2, "42% In 4d, 23% C 2s"], [27.0, 45.1, 2, "34% C 2s, 33% N 2s"], [84.9, 89.9, 6, "100% In 4p", "DFT's"], [128.0, 60.5, 2, "99% In 4s", "DFT's"], [279.4, 435.5, 8, "99% C 1s", "DFT's"], [391.2, 601.4, 2, "100% N 1s", "DFT's"]], "BEB_cross_section_Å²": {"10 eV": 0.26, "12 eV": 0.927, "15 eV": 3.04, "20 eV": 7.46, "30 eV": 13.6, "50 eV": 18.7, "70 eV": 19.7, "100 eV": 19.2, "200 eV": 15.3, "500 eV": 9.11, "1000 eV": 5.57}, "its_peak": {"eV": 73, "Å²": 19.7}, "BEB_rate_coefficient_for_Maxwellian_electrons_m³_per_s": {"kT = 2 eV": 5.7e-16, "kT = 3 eV": 4.3e-15, "kT = 5 eV": 2.7e-14, "kT = 10 eV": 1.4e-13}, "agreement": "Its first level, at 8.44 eV, is 3% above ωB97M-V's vertical ionisation energy. Its peak is 11% above that on Hartree–Fock's levels, and its rate at kT = 3 eV is 15% above theirs."}, "in_ωB97M-V": {"dipole_moment_D": 0.54, "mean_polarisability_Å³": 14.8}, "atoms_in_ωB97X-D3(BJ)_Å": "In 0.000 0.000 0.000; H -0.244 -1.156 -1.234; H -1.185 0.655 1.056; C 2.981 -0.531 -1.375; C 3.132 0.509 -0.263; C 3.676 1.819 -0.857; C 4.112 -0.017 0.799; N 1.827 0.753 0.353; H 2.285 -0.178 -2.153; H 3.952 -0.733 -1.852; H 2.594 -1.482 -0.975; H 4.670 1.674 -1.311; H 2.990 2.202 -1.629; H 3.770 2.588 -0.073; H 4.216 0.710 1.622; H 3.741 -0.962 1.226; H 5.114 -0.193 0.374; H 1.896 1.434 1.097", "run_times": ["ωB97X-D3(BJ) relaxations of a neutral species, with its vibrations, and its single points in four functionals and with spin–orbit coupling, and its ions at that structure, its Hartree–Fock orbitals and its dipole in small fields, in PySCF (18 atoms): 626 s on 8 vCPUs (AMD EPYC).", "ωB97X-D3(BJ) single points of a neutral and its cation, with the neutral's Hartree–Fock orbitals and G0W0 levels, in PySCF (18 atoms): 138 s on 8 vCPUs (AMD EPYC)."]}